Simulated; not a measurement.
{"formula": "DyMoO4Cl", "space_group": "C2/m", "property": "a calculation that gave no result", "of": {"calculation": "a search for hops in a learned potential", "settings": {"ion": "Cl", "by": "interstitial"}}, "method": {"name": "a search for hops in a learned potential, for the crystal as relaxed in r²SCAN", "program": "UPET 0.3.1, and our DFT code"}, "notes": ["The remaining notes are on the crystal's structure and ground state.", "Dy is calculated as trivalent, with its 4f electrons held in the core, so their moment and levels are left out. Its PAW file is pslibrary's, regenerated with an added f projector that was set by agreement with VASP.", "The gap in r²SCAN is usually too narrow, but the 4f levels that are left out, above all Pr's and Tb's, can really lie inside a wide gap, and make the real one narrower still."], "structure": {"cell": {"a": 10.223, "b": 7.224, "c": 6.82, "beta": 107.25}, "sites": [["Dy", "4i", 0.2229, 0, 0.1105], ["Mo", "4i", 0.3625, 0, 0.7315], ["O", "4i", 0.2953, 0, 0.4654], ["O", "4i", 0.4584, 0, 0.2007], ["O", "8j", 0.1997, 0.3106, 0.1529], ["Cl", "4i", 0.0092, 0, 0.7636]], "relaxed_in": "r²SCAN", "starting_structure": "a calculated one from the Materials Project"}, "ground_state": {"method": "r²SCAN", "program": "our DFT code", "energy_above_hull_meV_per_atom": 0, "magnetic_order_without_4f_moments": "none"}, "notes_on_the_results": {"notes": ["No barrier is given for interstitial Cl, since the search in the learned potential failed to reach the saddle of a hop that may decide the barrier. So DFT had no sound path to calculate. The search ran in the learned potential PET-OMat, in a supercell of 56 atoms that repeats every 9.9 Å, with the crystal's lattice held. The interstitial and its saddles were then relaxed again in a cell of 280 atoms (16.1 Å), whose energies are given. The potential has no notion of charge. The interstitial can rest in several forms. Form A is at (0.07, 0.28, 0.52), with 1 Mo at 2.58 Å, 6 O at 2.76 to 3.21 Å, 1 Dy at 2.94 Å and 2 Cl at 3.07 to 3.11 Å. Form B, which is 0.56 eV higher, is at (0.00, 0.00, 0.50), with 6 O at 3.04 to 3.49 Å and 2 Cl at 2.20 Å. Energies are counted from the interstitial's lowest form. The interstitial's lowest hops are one from form A to form A, of 1.42 Å in the ac plane, with its saddle at 0.07 eV; one from form A to form B, in which 2 atoms move together, by 5.67 and 1.78 Å, at 0.60 eV (0.87 in the smaller cell); one from form A to form B, of 2.13 Å, at 0.95 eV; one from form A to form B, of 4.70 Å along ⟨210⟩, at 0.96 eV; one from form A to form B, in which 2 atoms move together, by 5.04 and 2.76 Å, at 1.02 eV. Of 26 candidate hops, 17 were followed to a saddle. The search dropped 4 of the 26 beforehand, for lying over about 5 eV halfway or for sliding to another resting place. As the potential relaxes them, without DFT, the hops that it followed to a saddle cross the crystal along [102] at 0.60 eV, which fails a check and may be far off. That figure doesn't count as a value. Halfway along, and roughly relaxed by the potential in the smaller cell, 2 hops whose saddles weren't reached lie at 0.06 eV and 1.90 eV. The search broke down there, so that is no result. Every barrier, place, length and energy here, but the perfect crystal's, comes from structures that the learned potential relaxed and DFT didn't. Fixed settings of the search for hops, unless a run says otherwise: BFGS relaxes the defect's forms to 0.015 eV/Å or for 150 steps, whichever comes first. Each hop is first relaxed halfway along, in up to 5 of the roomiest ways past the atoms in between. Only hops that may bear on a barrier, and a few more, get a band, by one of those ways. Another way gets one only if its middle lies below that band's top, so a lower way can be missed. A band starts with 5 to 9 images between its ends, and has springs of 1 eV/Å² and the improved tangent. FIRE moves it to 0.3 eV/Å or for 25 steps, and then, with its top image climbing and looser limits for the others, to 0.04 eV/Å or for 80 steps. A band that passes a resting place is split there. A top image that hasn't settled is then moved on its own, by BFGS. A hop is given up if its ends relax to other places, if over 0.12 eV/Å is left on its top image, or if an atom jumps over 2.2 Å between images. In a larger cell BFGS relaxes each form and saddle to 0.01 eV/Å or for 110 steps, with a saddle kept from moving along its unstable mode, or along its band if none is found. It counts as lost there if its fastest atom's distance to one of its 4 nearest neighbours changes by over 0.3 Å. Any band still running 120 minutes into the search is stopped, and so is any relaxation at 180 minutes. Fixed settings of the denser bands in PET-OMat: up to 12 hops that still have no saddle, and may decide the easiest path or the barrier that was asked for, get such bands from two starts, and keep the lower. Those have 7 to 35 images between their ends, whatever number the run has set, and springs of 5 eV/Å². FIRE moves them whole for up to 250 steps, and only then do their top images climb, by BFGS. They are given up 220 minutes into the search, and in this potential the search's other two limits on time are 180 minutes longer than usual. Within one search, any second potential only recalculates the energies, with no atom moved, and its figures aren't given here."]}, "run_times": {"this_calculation": ["The learned potential PET-OMat, relaxations and nudged elastic bands for an interstitial's hops, then single points of the smaller cell in MACE-MPA-0 (57 atoms, at least 17 paths, minima and saddles relaxed again with 281 atoms): 69 min on 16 vCPUs (AMD EPYC)."]}}